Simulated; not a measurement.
{"formula": "Ti4GaSnC2", "space_group": "P-6m2", "property": "Mössbauer parameters", "of": {"nucleus": "119Sn"}, "method": {"name": "r²SCAN", "program": "dft", "known_error": "In our tests its isomer shifts missed 27 measured ones by 0.12 mm/s on average, and its splittings were typically a quarter off, and too large for tin(II)."}, "notes": ["The parameters are for atoms at rest. Velocities are for the γ ray of 23.87 keV. The splitting has the sign of eQVzz, for the excited level's tabulated quadrupole moment Q of −132 mb (Stone, IAEA, INDC(NDS)-0833, 2021).", "The isomer shift is against CaSnO₃ or SnO₂, from the density at the nucleus by a straight line that is fitted to the measured shifts of 27 sites. How well it ranks similar crystals hasn't been tested.", "Spin–orbit coupling is left out, which can move the gradients at and beside Sn. In our tests it moved some heavy elements' by next to nothing, and Bi's in Bi₂Se₃ by over half."], "values": {"sites": {"Sn": {"isomer_shift_mm_per_s": 2.04, "quadrupole_splitting_mm_per_s": 2.47, "Vzz_1e21_V_per_m2": -29.8, "asymmetry": 0, "Vzz_axis": "along c"}}}, "structure": {"cell": {"a": 3.119, "c": 13.517}, "sites": [["Ti", "2g", 0, 0, 0.327], ["Ti", "2h", "1/3", "2/3", 0.1604], ["Ga", "1a", 0, 0, 0], ["Sn", "1d", "1/3", "2/3", 0.5], ["C", "2i", "2/3", "1/3", 0.2438]], "relaxed_in": "r²SCAN", "starting_structure": "a calculated one from the Open Quantum Materials Database"}, "ground_state": {"method": "r²SCAN", "program": "dft", "energy_above_hull_meV_per_atom": 2, "magnetic_order": "none"}, "notes_on_the_results": {"notes": ["By Löwdin's projections, Sn's valence shell holds 1.44 s and 2.93 p electrons, of which the p orbital along the axis of Vzz holds 1.26 electrons, and the two across it 0.84 each on average. These counts move charge from anions to cations, so they compare only between sites with like neighbours, and to about 0.03 electron. In our tests such counts followed large changes of a gradient, but not always those of about 10%. In a few test crystals an s electron was worth about +3.6 mm/s of shift, and a p electron −0.4."]}, "run_times": {"this_property": ["r²SCAN single point with electric field gradients (8 atoms, 4,056 k-points): 17 s on 16 vCPUs (AMD EPYC).", "r²SCAN single point with electric field gradients (8 atoms, 2,000 k-points): 34 s on 4 vCPUs (AMD EPYC).", "r²SCAN single point (8 atoms, 1,024 k-points): 28 s on 4 vCPUs (AMD EPYC).", "Together these used 8.7 vCPU-minutes."]}}